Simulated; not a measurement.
{"series": "Bi clusters on monolayer 1T-SnS₂", "what_changes": "the number of atoms", "about": "These values are gathered from the members' own records, and the series may have further members that aren't given here. A pair of members is compared in the methods that have both. The methods disagree on it if two put it in opposite orders, each by more than any stated margin, and it's otherwise too close to tell if one is within that margin. Signs are counted likewise. A percentage is null where the mean size is within the margin. Agreement between methods doesn't show that they're right.", "quantities": [{"quantity": "heaped less flat, for the whole cluster (positive if flat is lower), in eV", "methods_and_checks": ["Slab DFT in our DFT code, on the lowest flat and heaped clusters that a search with learned potentials and DFT found. Each semilocal method relaxed those, and any hybrid's or VASP's values are single points. A positive binding is a gain. One that breaks or much stretches a bond of the slab counts as reacted, and is used only where no other was found, or where most clusters react. A cluster is heaped if an atom sits on top of others, or stands over 1.2 Å above one and clearly further from the slab, so an upright one counts. Any other is called flat, and can be tilted, puckered or even three-dimensional. Either may be a saddle. This method missed our own marks against measurements. In r²SCAN+rVV10, dimers' binding on metals had a median error of 47% (0.09 eV; always guessing the measured median gives 34%), too strong in 6 of 14, with the right sign in 10 of 11 changes over 0.1 eV. Lone atoms' binding, nearly all on metals, had a median error of 26% (0.53 eV; always guessing the measured median gives 15%), too strong in 21 of 26, with the right sign in 48 of 62 changes over 0.1 eV. Whether the flat cluster of six is the lower gave the observed wetting in 50 of 59 pairs, and wrongly said 'wets' in 9 and 'does not wet' in 0, while guessing that metals alone are wetted gets 50. No nitride, silica or passivated face was among these. The search can miss a form's lowest cluster, and the slab, its mesh or a sheet's cell can be too small. A search of twice the effort from another seed, on 25 random pairs whose surface mostly stays intact, ended over 0.1 eV lower for 8 of 129 structures and as much higher for 1 (by at most 1.2 eV, or 11% of that one's binding against free atoms). It found 6 forms that the first hadn't, and missed 3. With a denser mesh (and a metal one layer thicker) or a wider sheet, the binding per atom of 12 clusters of four against free atoms moved by at most 0.09 eV (2%). Heaped less flat moved by at most 0.11 eV (10% of its mean size), but for one case whose new search missed the lowest heap, by 2.0 eV."], "members": [{"member": "2 atoms", "note": "Its own record lists doubts.", "r²SCAN+rVV10": 0.11, "PBEsol": 0.49, "rev-vdW-DF2": 0.5, "HSE06+D3(BJ)": 0.2}, {"member": "3 atoms", "note": "Its own record lists doubts.", "r²SCAN+rVV10": 1.04, "PBEsol": 0.96, "rev-vdW-DF2": 0.91}, {"member": "4 atoms", "note": "Its own record lists doubts.", "r²SCAN+rVV10": -1.49, "PBEsol": -1.1, "rev-vdW-DF2": -0.92, "HSE06+D3(BJ)": -1.38}, {"member": "5 atoms", "note": "Its own record lists doubts.", "r²SCAN+rVV10": -1.58, "PBEsol": -1.52, "rev-vdW-DF2": -1.38}], "agreement": {"margin": 0.05, "all methods": {"on_each_member's_sign": {"agree": 4, "disagree": 0}, "on_each_pair's_order": {"agree": 6, "disagree": 0}}, "PBEsol against r²SCAN+rVV10": {"on_each_member's_sign": {"agree": 4, "disagree": 0}, "on_each_pair's_order": {"agree": 6, "disagree": 0}, "mean_difference": 0.187, "mean_absolute_difference_as_percent_of_the_mean_size": 21.6, "mean_absolute_difference_in_changes_between_members_as_percent_of_their_mean_size": 18.3}, "rev-vdW-DF2 against r²SCAN+rVV10": {"on_each_member's_sign": {"agree": 4, "disagree": 0}, "on_each_pair's_order": {"agree": 6, "disagree": 0}, "mean_difference": 0.258, "mean_absolute_difference_as_percent_of_the_mean_size": 30.6, "mean_absolute_difference_in_changes_between_members_as_percent_of_their_mean_size": 24.2}, "HSE06+D3(BJ) against r²SCAN+rVV10": {"on_each_member's_sign": {"agree": 2, "disagree": 0}, "on_each_pair's_order": {"agree": 1, "disagree": 0}, "mean_difference": 0.1, "mean_absolute_difference_as_percent_of_the_mean_size": 12.5, "mean_absolute_difference_in_changes_between_members_as_percent_of_their_mean_size": 1.3}}}, {"quantity": "binding of the last atom, against a lone adatom, in eV", "methods_and_checks": ["Slab DFT in our DFT code, on the lowest flat and heaped clusters that a search with learned potentials and DFT found. Each semilocal method relaxed those, and any hybrid's or VASP's values are single points. A positive binding is a gain. One that breaks or much stretches a bond of the slab counts as reacted, and is used only where no other was found, or where most clusters react. A cluster is heaped if an atom sits on top of others, or stands over 1.2 Å above one and clearly further from the slab, so an upright one counts. Any other is called flat, and can be tilted, puckered or even three-dimensional. Either may be a saddle. This method missed our own marks against measurements. In r²SCAN+rVV10, dimers' binding on metals had a median error of 47% (0.09 eV; always guessing the measured median gives 34%), too strong in 6 of 14, with the right sign in 10 of 11 changes over 0.1 eV. Lone atoms' binding, nearly all on metals, had a median error of 26% (0.53 eV; always guessing the measured median gives 15%), too strong in 21 of 26, with the right sign in 48 of 62 changes over 0.1 eV. Whether the flat cluster of six is the lower gave the observed wetting in 50 of 59 pairs, and wrongly said 'wets' in 9 and 'does not wet' in 0, while guessing that metals alone are wetted gets 50. No nitride, silica or passivated face was among these. The search can miss a form's lowest cluster, and the slab, its mesh or a sheet's cell can be too small. A search of twice the effort from another seed, on 25 random pairs whose surface mostly stays intact, ended over 0.1 eV lower for 8 of 129 structures and as much higher for 1 (by at most 1.2 eV, or 11% of that one's binding against free atoms). It found 6 forms that the first hadn't, and missed 3. With a denser mesh (and a metal one layer thicker) or a wider sheet, the binding per atom of 12 clusters of four against free atoms moved by at most 0.09 eV (2%). Heaped less flat moved by at most 0.11 eV (10% of its mean size), but for one case whose new search missed the lowest heap, by 2.0 eV."], "members": [{"member": "2 atoms", "note": "Its own record lists doubts.", "r²SCAN+rVV10": 0.92, "PBEsol": 0.42, "HSE06+D3(BJ)": 0.84}, {"member": "3 atoms", "note": "Its own record lists doubts.", "r²SCAN+rVV10": 2.08, "PBEsol": 1.4}, {"member": "4 atoms", "note": "Its own record lists doubts.", "r²SCAN+rVV10": 2.03, "PBEsol": 1.42}, {"member": "5 atoms", "note": "Its own record lists doubts.", "r²SCAN+rVV10": 1.34, "PBEsol": 1.06}, {"member": "6 atoms", "note": "Its own record lists doubts.", "r²SCAN+rVV10": 1.06, "PBEsol": 0.77}], "agreement": {"margin": 0.05, "all methods": {"on_each_member's_sign": {"agree": 5, "disagree": 0}, "on_each_pair's_order": {"agree": 9, "disagree": 0, "too_close_to_tell": 1}}, "PBEsol against r²SCAN+rVV10": {"on_each_member's_sign": {"agree": 5, "disagree": 0}, "on_each_pair's_order": {"agree": 9, "disagree": 0, "too_close_to_tell": 1}, "mean_difference": -0.472, "mean_absolute_difference_as_percent_of_the_mean_size": 31.8, "mean_absolute_difference_in_changes_between_members_as_percent_of_their_mean_size": 34.0}}}]}